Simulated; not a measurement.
{"formula": "LaIrSi2", "space_group": "R-3m", "property": "electric field gradients and quadrupole couplings", "method": {"name": "r²SCAN", "program": "dft", "known_error": "These runs use's own PAW data, which differ from the ground state's."}, "notes": ["The gradients are for atoms at rest. Vzz is the tensor's principal value of largest size. A coupling is the size of eQVzz/h, for the isotope's tabulated quadrupole moment Q (Stone, IAEA, INDC(NDS)-0833, 2021).", "Spin–orbit coupling is left out, which can move the gradients at and beside Ir. In our tests it moved some heavy elements' by next to nothing, and Bi's in Bi₂Se₃ by over half."], "caution": "Some of these results are doubtful; see the notes after them.", "values": {"sites": {"La": {"Vzz_1e21_V_per_m2": 1.47, "asymmetry": 0.0, "isotope": "139La", "quadrupole_coupling_size_MHz": 7.3, "highest_NQR_line_MHz": 1.57}, "Ir": {"Vzz_1e21_V_per_m2": 21.5, "asymmetry": 0.0, "Vzz_axis": "along c", "isotope": "191Ir", "quadrupole_coupling_size_MHz": 424, "highest_NQR_line_MHz": 212}, "Si": {"Vzz_1e21_V_per_m2": 1.61, "asymmetry": 0.0}}}, "structure": {"cell": {"a": 4.104, "c": 15.947}, "sites": [["La", "3a", 0, 0, 0], ["Ir", "3b", 0, 0, 0.5], ["Si", "6c", 0, 0, 0.2069]], "relaxed_in": "r²SCAN", "starting_structure": "a calculated one from the Alexandria database"}, "ground_state": {"method": "r²SCAN", "program": "dft", "energy_above_hull_meV_per_atom": 28, "magnetic_order": "none"}, "notes_on_the_results": {"notes": ["By Löwdin's projections in the DFT code, Ir's d orbitals hold 8.10 electrons, and dxy + dx²−y² − (dxz + dyz)/2 − dz² is −0.17, with z along the axis of Vzz. These counts move charge from anions to cations, so they compare only between sites with like neighbours, and to about 0.03 electron. A positive imbalance makes Vzz more positive, but uneven p orbitals, which aren't counted, often outweigh it.", "The gradient at Ir is less sure than the known error says.", "At La and Si, a coarser mesh of k-points may change the gradient by up to a quarter, or by 0.04 × 10²¹ V/m² where it is small.", "The remaining notes are on the crystal's structure and ground state.", "The crystal lies 28 meV per atom above another structure of this formula, one built by analogy with a form of CeIrSi₂, in space group Cmcm."]}, "run_times": {"this_property": ["r²SCAN single point with electric field gradients (4 atoms, 15,680 k-points): 2.3 min on 4 vCPUs (Intel Xeon).", "r²SCAN single point with electric field gradients on a coarser k-mesh as a check (4 atoms, 5,292 k-points): 74 s on 4 vCPUs (Intel Xeon).", "r²SCAN single point (4 atoms, 2,560 k-points): 16 s on 4 vCPUs (AMD EPYC).", "Together these used 15 vCPU-minutes."]}}